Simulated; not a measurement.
{"formula": "Cd3SeS2", "space_group": "Fdd2", "property": "point defect", "of": {"defect": "Dy on Cd's site", "site": ["Cd", "16b", 0.0003, 0.2462, 0]}, "method": {"name": "r²SCAN+rVV10 supercell at one k-point, searched from several starting structures in PBEsol, corrected for its size, and set against HSE06's band edges, with the 4f electrons of Dy held in the core, as many as Dy³⁺ has", "program": "VASP 6.6.1, with our DFT code for the band edges and the permittivity, and pydefect 0.10.1 for the correction", "known_error": "This sort of defect wasn't checked systematically, but donors' levels deeper than 0.1 eV were 0.4 eV from measured ones on average, and anion vacancies' 0.6 eV; any level at which the 4f shell of Dy gains or loses an electron is missing, and so is any charge that needs one; formation energies were 0.5 eV off for Schottky and Frenkel pairs, nearly all in halides, and a like calculation of neutral oxygen vacancies was 0.8 eV off."}, "notes": ["Only the nearest neighbours are listed, so longer bonds may be left out.", "The remaining notes are on the crystal's structure and ground state.", "The gap in r²SCAN+rVV10 is typically 20 to 30% too narrow, by our tests."], "caution": "Some of these results are doubtful; see the notes after them.", "structure": {"cell": {"a": 8.391, "b": 25.18, "c": 11.857}, "sites": [["Cd", "16b", 0.0003, 0.2462, 0], ["Cd", "16b", 0.007, 0.0815, 0.5045], ["Cd", "16b", 0.0073, 0.4174, 0.5066], ["Se", "16b", 0.0007, 0.3317, 0.1283], ["S", "8a", 0, 0, 0.1292], ["S", "8a", 0, 0, 0.6293], ["S", "16b", 0.0004, 0.1656, 0.1284]], "relaxed_in": "r²SCAN+rVV10", "starting_structure": "a calculated one from the Alexandria database"}, "values": {"host_band_gap_eV": 1.89, "stable_charges": [1, 0], "transition_levels": [{"charges": "+1/0", "above_valence_band_eV": 1.87, "below_conduction_band_eV": 0.02, "kind": "shallow donor"}], "formation_energy_with_fermi_level_at_valence_band_top_eV": {"+1": -0.52, "0": 1.35}, "formation_energy_with_fermi_level_in_mid_gap_eV": 0.43, "growth_for_these_energies": {"favours_the_defect": "most", "chemical_potentials_from_elements_at_0_K_eV": {"Dy": -3.75, "Cd": 0.0}, "in_equilibrium_with": ["elemental Cd", "solid CdS from the Materials Project", "solid Dy₂S₃ from the Materials Project"]}}, "ground_state": {"method": "r²SCAN+rVV10", "program": "our DFT code", "energy_above_hull_meV_per_atom": 5, "magnetic_order": "none"}, "notes_on_the_results": {"notes": ["Charges from +1 to −1 were calculated, in a supercell of 72 atoms whose images lie 11.9 Å apart. There, at one mean-value k-point, away from Γ, VASP relaxed twelve defect structures with PBEsol, and then, with r²SCAN+rVV10, the best at each charge that the defect held. A relaxation stops, often at its first step in the second functional, once it is predicted to gain under 4 meV more in the first or 8 meV in the second, and that gain is counted. One that runs out of steps may have up to 50 meV left. The size correction (after Kumagai and Oba) uses a static permittivity of 9.3. Of three sites it is on the one that is lowest at a charge of +1, by 0.00 and 0.12 eV in PBEsol. Its other charges were started only there, and on another site its levels may differ.", "Aligned by the mean electrostatic potential, HSE06's valence-band top lies 0.33 eV below r²SCAN+rVV10's, and its conduction-band bottom 0.26 eV above r²SCAN+rVV10's, whose gap is 1.31 eV with the supercell's settings. Unless it is said below, a deep level stays put while those edges move, so its depth changes by that edge's shift.", "The level (+1/0) is shallow: no deeper state of its electron was found by a search that began in PBEsol, and a hydrogen-like model with a calculated band mass of 0.14 free-electron masses binds it by roughly 0.023 eV.", "At a charge of +1, it has 3 S at 2.60 Å and 1 Se at 2.71 Å, where Cd had 3 S at 2.54 Å and 1 Se at 2.64 Å.", "These energies put the crystal 5 meV per atom above its competing phases of other formulas, which is within the functional's error, so it is taken as level with them, which narrows the chemical potentials' range or fixes them.", "The 4f electrons of Dy are held in the core, so any band edge, level or trapping that they would bring is left out. At a charge of −1 the extra electrons spread widely from each of the search's usual starting structures that settled in PBEsol, whose conduction band lies too low. So four distorted starting structures were relaxed again at a k-point where that band lies 0.69 eV higher. The lowest structure that kept those electrons localised gave no such state back at the usual k-point, with its atoms held. A DX centre isn't ruled out.", "With the Fermi level less than 0.52 eV above the valence-band top its energy is below zero, so it would form until it had pushed the Fermi level back."]}, "run_times": {"this_property": ["Our DFT code, r²SCAN single point (24 atoms, 25 k-points): 76 s on 4 vCPUs (AMD EPYC).", "Our DFT code, r²SCAN single point (24 atoms, 75 k-points): 25 s on 16 vCPUs (AMD EPYC).", "Our DFT code, r²SCAN single point with band energies (24 atoms, 25 k-points, bands at 33 k-points): 31 s on 16 vCPUs (AMD EPYC).", "Our DFT code, r²SCAN single point with band energies (24 atoms, 25 k-points, bands at 4 k-points): 43 s on 4 vCPUs (AMD EPYC).", "Our DFT code, HSE06 single point (24 atoms, 32 k-points): 5.1 min on 32 vCPUs (AMD EPYC).", "Our DFT code, r²SCAN single point with band energies (24 atoms, 32 k-points, bands at 4 k-points): 32 s on 4 vCPUs (AMD EPYC).", "Our DFT code, r²SCAN DFPT Γ-point phonons, permittivity and Born charges with their ground state (24 atoms, 48 k-points, 160-point k-mesh for the density and further k-points of its own for the field's response): 8.0 min on 16 vCPUs (AMD EPYC).", "pydefect, finite-size charge corrections, 12 runs: 2 to 3 s each on 4 vCPUs, summing to 27 s.", "Its runs, timed or not, include those on the perfect crystal, and any on an element, but not those behind its hull of competing phases."]}}